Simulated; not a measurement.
{"fragment": "CH2CHCHCHO", "formula": "C4H5O", "face": "Rh(111)", "about": "Part of a network of reactions for the thermal atomic layer deposition of Rh on itself. The slab was cut from the crystal at rev-vdW-DF2's lattice (a = 3.811 Å), and is 6.6 Å thick, with its lowest 50% of atoms held. In rev-vdW-DF2's tests of this slab with Cl, CO and an adatom, a finer k-mesh than the energies' moved an energy of adsorption by up to 0.01 eV (0.6%), a wider cell (where the site was the same) by 0.04 eV (2.1%), and more held layers by 0.06 eV (3.0%), where the percentages are of those energies' mean size. The clean slab has no moment in rev-vdW-DF2, but r²SCAN+rVV10 has a magnetic state that is 3 meV an atom lower, which isn't used.", "method": "Plane-wave PAW DFT. rev-vdW-DF2 made the structures and vibrations, from starts that learned potentials proposed, and r²SCAN+rVV10, optB88-vdW and RPBE are single points on those structures. optB88-vdW is close kin to rev-vdW-DF2, so their agreement shows little, and RPBE has no dispersion, so it binds large fragments too weakly. A star marks what is adsorbed. Each fragment is alone in its cell on a clean face, where a film that grows is crowded and rough. Energies are electronic, with no zero-point energy unless they say so. The slab is Rh64, with its lowest 32 atoms held, in a cell of 1.01 nm² by 22.5 Å, with a dipole correction. Its k-mesh is 2×2 shifted for structures and 3×3 shifted for energies, which are extrapolated from a Gaussian smearing of 0.2 eV. Each energy had a search for lower electronic states. rev-vdW-DF2's also tested for a magnet, and the other methods have spin only where it found one. Free molecules and solids were relaxed in rev-vdW-DF2 too, in cells and meshes of their own, and each method has one cutoff for them and the slab. Atoms count as bonded within 1.22 times the sum of their covalent radii plus 0.1 Å, and hollows of different stacking aren't told apart. Wavenumbers are with the slab held still, so by the reduced mass the stretch of a bond to one of its atoms is too low, by up to about half where that atom is much the lighter.", "search": "The learned potential PET-MAD relaxed 112 starts, which were made by docking it at random sites. It then tried 96 changes to the lowest. Another learned potential relaxed 144 more starts. DFT relaxed 5 of the proposed structures.", "known_errors": ["Against 9 binding energies of H, O and small molecules on Ru, Rh and Ir, derived from measurements, the mean absolute error was 0.33 eV (29% of the mean size) in rev-vdW-DF2, 0.49 (43%) in r²SCAN+rVV10, 0.33 (29%) in optB88-vdW and 0.29 (25%) in RPBE. In rev-vdW-DF2, all of them were too strong. RPBE's error is mostly that of NH₃ and two alkanes, which it binds too weakly or not at all. In rev-vdW-DF2, 7 differences between them of over 0.2 eV (0.61 on average) were 25% off, and 100% had the right sign. So rev-vdW-DF2 missed our pass mark (0.2 eV and 25%, with differences under 50% off and 85% right in sign). Trends between faces are barely tested. No measured case had a halogen, a precursor or a large ligand, or was on Mo or a compound.", "A random 75 early fragments were searched again, about three times as hard and from another seed. In rev-vdW-DF2 that found a state over 0.1 eV lower (3% of a mean formation energy) in 6 of them, by at most 0.8 eV. The larger ones among them had had about 50 to 65 starts on PET-MAD, where later ones have 112."], "formation_energy_eV": {"reaction": "4 CH4(g) + H2O(g) → CH2CHCHCHO* + 6.5 H2(g)", "rev-vdW-DF2": 3.22, "r²SCAN+rVV10": 3.43, "optB88-vdW": 3.19, "RPBE": 5.15, "range": "1.96 eV, 52% of their mean size (0.24 eV without RPBE)", "signs": "agree"}, "in_rev-vdW-DF2": {"bonded": "C to 1 Rh (×4); O to 1 Rh", "bonds_to_the_slab_Å": {"C1–Rh(s)": [2.15], "C4–Rh(s)": [2.25], "C6–Rh(s)": [2.15], "C8–Rh(s)": [2.31], "O10–Rh(s)": [2.06]}, "own_bonds_Å": {"C1–C4": 1.42, "C4–C6": 1.46, "C6–C8": 1.44, "C8–O10": 1.31}, "bader_charge_e": -0.39, "bader_charges_e": {"C1": -0.09, "C4": -0.08, "C6": -0.08, "C8": 0.63, "O10": -1.02}, "work_function_eV": {"clean": 5.43, "with_it": 4.83}, "d_band_centre_of_the_bonded_atoms_when_clean_eV": -1.77, "largest_move_of_a_slab_atom_Å": 0.2, "wavenumbers_cm-1": "72 101 123 210 277 324 368 394 438 517 673 725 801 853 881 885 917 1016 1149 1170 1232 1269 1367 1407 1453 2869 2955 3013 3032 3097", "poses_and_their_eV_above_it_on_the_structures_mesh": [["C to 1 Rh (×4); O to 1 Rh", 0.0], ["C to 1 Rh (×4); O to 2 Rh", 0.01], ["C to 1 Rh (×4); O to 2 Rh", 0.08], ["C to 1 Rh (×3); C to 2 Rh; H to 1 Rh; O to 1 Rh", 0.13]], "structure_Å": "C1 0.00 0.00 2.32; H2 0.90 -0.52 2.65; H3 -0.94 -0.47 2.62; C4 0.05 1.41 2.16; H5 1.01 1.93 2.29; C6 -1.15 2.25 2.20; H7 -2.07 1.80 2.59; C8 -1.10 3.68 2.14; H9 -2.03 4.22 2.42; O10 0.00 4.38 2.05; Rh(s) 0.03 0.30 0.19; Rh(s) -1.39 2.66 0.10; Rh(s) 0.03 4.98 0.08"}, "run_times": ["a search for a fragment's poses with the learned potential PET-MAD (74 atoms): 390 s on 16 vCPUs (AMD EPYC).", "relaxations with a learned potential, and not DFT (74 atoms): 21 s on one shared H100.", "rev-vdW-DF2 relaxation of a slab, 6 runs (64 to 74 atoms): 27 to 232 s each on 16 vCPUs (AMD EPYC, Intel Xeon).", "rev-vdW-DF2 single point on a slab, with a search for lower electronic states, 4 runs (64 to 74 atoms): 21 to 1,214 s each on 16 vCPUs (AMD EPYC, Intel Xeon).", "r²SCAN+rVV10 single point on a slab, with a search for lower electronic states, 2 runs (64 to 74 atoms): 103 to 180 s each on 16 vCPUs (AMD EPYC).", "optB88-vdW single point on a slab, with a search for lower electronic states, 2 runs (64 to 74 atoms): 43 to 83 s each on 16 vCPUs (AMD EPYC).", "RPBE single point on a slab, with a search for lower electronic states, 2 runs (64 to 74 atoms): 26 to 128 s each on 16 vCPUs (AMD EPYC, Intel Xeon).", "rev-vdW-DF2 force constants of an adsorbate by finite differences in the DFT code, 2 runs (74 atoms): 326 to 635 s each on 16 vCPUs (AMD EPYC, Intel Xeon)."]}